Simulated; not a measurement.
{"formula": "RbCd4AsP2", "space_group": "R-3m", "property": "spin–orbit splittings at the band edges", "method": {"name": "r²SCAN with spin–orbit coupling", "program": "dft", "known_error": "In our tests on 11 semiconductors with no atom heavier than tellurium, r²SCAN's split-off energies were typically 5% under the measured ones (in Carrier and Wei, arXiv:cond-mat/0403409), while its gaps are usually too narrow, and its spin splittings have had only one test against measurement (Sakano et al., arXiv:1205.3005)."}, "notes": ["The bands, and so the gap, were made self-consistent with spin–orbit coupling, with no atom moved.", "The crystal has an inversion, which with time reversal keeps every level twofold, so no band's spins are split."], "caution": "The crystal's structure or ground state is in some doubt; see the notes after the results.", "values": {"r²SCAN_gap_without_the_coupling_eV": 0.29, "r²SCAN_gap_with_the_coupling_eV": 0.25, "valence_top_at": "Γ", "conduction_bottom_at": "Γ", "valence_spin_splitting_meV": 0, "valence_spin_splitting_coefficient_α_eV_Å": 0, "conduction_spin_splitting_meV": 0, "conduction_spin_splitting_coefficient_α_eV_Å": 0}, "structure": {"cell": {"a": 4.386, "c": 36.747}, "sites": [["Rb", "3a", 0, 0, 0], ["Cd", "6c", 0, 0, 0.1989], ["Cd", "6c", 0, 0, 0.4105], ["As", "3b", 0, 0, 0.5], ["P", "6c", 0, 0, 0.2689]], "relaxed_in": "r²SCAN+rVV10", "starting_structure": "a calculated one from the Open Quantum Materials Database"}, "ground_state": {"method": "r²SCAN+rVV10", "program": "dft", "energy_above_hull_meV_per_atom": 0, "magnetic_order": "none"}, "notes_on_the_results": {"notes": ["Without the coupling, neither edge is a threefold level that lies clear of the other bands, so no split-off energy is given.", "The remaining notes are on the crystal's structure and ground state.", "In r²SCAN+rVV10, a gap as narrow as this crystal's is often half the real one, or less."]}, "run_times": {"this_property": ["r²SCAN single point, 2 runs (8 atoms): 4 s (64 k-points) and 5 s (196 k-points) on 4 vCPUs (AMD EPYC).", "r²SCAN single point with band energies, 2 runs (8 atoms, 98 k-points): 9 s (bands at 3 k-points) and 37 s (bands at 88 k-points) on 4 vCPUs (Intel Xeon).", "r²SCAN+SOC single point with band energies (8 atoms, 100 k-points, with a search for the band edges over many further k-points): 6 s on 16 vCPUs (AMD EPYC).", "Together these used 5.3 vCPU-minutes."]}}